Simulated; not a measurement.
{"formula": "Er2Mn12P7", "space_group": "P-6", "property": "magnetic ground state among collinear orders", "method": {"name": "r²SCAN", "program": "our DFT code", "known_error": "On metals of V to Ni other than oxides and halides in our tests, it told rightly whether a magnet has a net moment or is an antiferromagnet in 82 of 96, made strong magnets' net moments 14% too large on average, and gave moments to 13 of 22 that have no magnetic order. Its competing phases and elements may have used any of our builds. Put on one zero, their energies agreed within 0.13 meV per atom in nine of ten, but about one magnetic run in fifty ended in another state."}, "notes": ["The moments are spins alone, and a site's is that within a sphere whose radius is about 0.4 of its atom's shortest bond.", "A label such as Mn1 counts that element's sites, in the structure's order.", "Er is calculated as trivalent, with its 4f electrons held in the core, so their moment and levels are left out. Its PAW file is pslibrary's, regenerated with an added f projector that was set by agreement with VASP.", "Plain r²SCAN's moments in the antiferromagnetic metals that we tested were about right where the measured ones are large, but 1 to 2 μB too high where those are about 2 μB or less. Plain r²SCAN also gives moments, small or large, to many metals that have no magnetic order.", "r²SCAN's large moments on Mn made several metals' volumes over 5% too large in our tests."], "caution": "Some of these results are doubtful; see the notes after them.", "structure": {"cell": {"a": 9.612, "c": 3.654}, "sites": [["Er", "1a", 0, 0, 0], ["Er", "1d", "1/3", "2/3", 0.5], ["Mn", "3j", 0.0989, 0.3821, 0], ["Mn", "3j", 0.3913, 0.2181, 0], ["Mn", "3k", 0.0516, 0.765, 0.5], ["Mn", "3k", 0.5349, 0.104, 0.5], ["P", "1e", "2/3", "1/3", 0], ["P", "3j", 0.0844, 0.6208, 0], ["P", "3k", 0.2471, 0.0444, 0.5]], "relaxed_in": "r²SCAN", "starting_structure": "a calculated one from the Materials Project"}, "values": {"magnetic_order_without_4f_moments": "antiferromagnetic", "kind_of_order_is_decided_in_this_method": true, "net_moment_without_4f_moments_μB_per_formula_unit": 0.0, "site_moments_without_4f_moments_μB": {"Mn1": [3.0, -3.0, 2.96, -2.96], "Mn2": [2.81, -2.81, 2.78, -2.78], "Mn3": [2.85, -2.85, 2.78, -2.78], "Mn4": [3.71, -3.71, 3.66, -3.66], "P1": [0.05, -0.05]}, "list_of_orders": [{"order": "the ground state's order (spins opposed in none of the Mn2–Mn3 pairs at 2.64 Å, 1/3 of the Mn1–Mn3 pairs at 2.66 Å, all of the Mn1–Mn2 pairs at 2.67 Å and all of the Mn3–Mn4 pairs at 2.78 Å)", "energy_meV_per_magnetic_atom": -105}, {"order": "spins opposed in none of the Mn2–Mn3 pairs at 2.64 Å, none of the Mn1–Mn3 pairs at 2.66 Å, 2/3 of the Mn1–Mn2 pairs at 2.67 Å and all of the Mn3–Mn4 pairs at 2.78 Å", "energy_meV_per_magnetic_atom": -101}, {"order": "spins opposed in none of the Mn2–Mn3 pairs at 2.64 Å, all of the Mn1–Mn3 pairs at 2.66 Å, all of the Mn1–Mn2 pairs at 2.67 Å and all of the Mn3–Mn4 pairs at 2.78 Å", "energy_meV_per_magnetic_atom": -69}, {"order": "spins opposed in all of the Mn2–Mn3 pairs at 2.64 Å, none of the Mn1–Mn3 pairs at 2.66 Å, all of the Mn1–Mn2 pairs at 2.67 Å and none of the Mn3–Mn4 pairs at 2.78 Å", "energy_meV_per_magnetic_atom": -24}, {"order": "parallel spins", "energy_meV_per_magnetic_atom": 0}]}, "ground_state": {"method": "r²SCAN", "program": "our DFT code", "energy_above_hull_meV_per_atom": 0}, "notes_on_the_results": {"notes": ["By their coarse meshes of k-points, the list's energies can be several meV off.", "Spins are parallel out to 2.65 Å, and opposed in 1/3 of the Mn1–Mn3 pairs at 2.66 Å and in all of the Mn1–Mn2 pairs at 2.68 Å.", "This is the lowest state found from 97 collinear starts. The list's distances and energies, per Mn, are from rougher runs with fewer k-points, on one structure close to the final one. With the two compared states relaxed and with the full k-points, this state lies 72 meV per Mn below parallel spins. The list leaves out further states, from −57 up.", "By our own fit to the orders' energies, the couplings compete. So a non-collinear order, which this search leaves out, is likely to be lower.", "In its magnetic order, a distortion strains the crystal by up to 0.3% and shifts atoms by up to 0.04 Å, which is averaged out in the structure that is given."]}}